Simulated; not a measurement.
{"title": "A matched pair for the selective deposition of HfO₂: Hf(NEtMe)₄, with no inhibitor, on H-terminated Si and on SiO₂", "precursor": "Hf(NEtMe)₄ [tetrakis(ethylmethylamido)hafnium]", "series": ["Selective deposition: Hf(NEtMe)₄ [tetrakis(ethylmethylamido)hafnium], with no inhibitor, on two surfaces. The first is each member in turn, and the second is amorphous SiO₂ with 4.1 OH per nm²", "Selective deposition: each precursor, with no inhibitor, on two surfaces. The first is Si(100)-(2×1), with one H on each dimer atom, and the second is amorphous SiO₂ with 4.1 OH per nm²"], "method": "Plane-wave PAW DFT, on periodic slabs. Learned potentials quenched any glass and proposed the poses and paths, and r²SCAN+rVV10 refined the lowest, so it gives the structures, bond lengths and charges. The other functionals' energies are single points on those structures, with hybrids only where the slab has a gap. A lower pose or path may exist, and only a few sorts of first reaction were searched.", "known_errors": "Such calculations failed our test of whether they predict a measured selectivity. A kinetic rule, which we fixed beforehand, turned their energies into a call of growth on one surface, on the other, or with no selectivity. It was right for 22 of 50 published cases (44%), where always saying “no selectivity” is right for 25. Of the 25 selective cases it got 6 and had 3 backwards, and it called 9 of the other 25 selective. Where all the functionals agreed it was right for 19 of 38. On 24 further cases it got 11, as does that same guess. This tests the slabs, the energies and that rule together, and says nothing of any one energy's accuracy. The simpler comparisons of rates that are given here weren't tested themselves, and neither they nor the methods' agreement should be read as a forecast of whether or where a film grows. Each surface is one small, ideal patch, which is taken to stay as it is. A rate is that of the most reactive site that was found, however scarce, so a face with few such sites can seem as reactive as one with many. Steps, grain boundaries, dirt, later reactions, the precursor's decomposition in the gas and the growth of nuclei are left out, so a ratio of first steps' rates isn't a film's selectivity. This method's transition states missed our check against measurements: r²SCAN+rVV10 put 18 of 19, mostly of small molecules on silicon and metals, lower against the gas than experiments do, and was off by 0.38 eV on average (76% of their mean size, or 3.7 decades in a rate at 250 °C), and rev-vdW-DF2 by 0.30 eV (59%). A second check judged r²SCAN+rVV10's mean errors by pass marks that we fixed beforehand. Its measurements are mostly of small molecules, and its desorptions mostly of weakly bound ones, near 200 K. The 55 free-energy barriers to desorption from metals were 22% off, mostly too high, which passes, but is no better than guessing one value for all (rev-vdW-DF2 was 30% off, mostly too low, and misses). Without Au and Ag r²SCAN+rVV10's error is 32%, which would miss. The 31 on bare oxides and graphite were 18% off, which passes (rev-vdW-DF2 was 29% off, and misses). The 20 prefactors of desorption were 1.5 decades off, mostly too high, which only just passes, but is no better than guessing one value for all. The 16 free-energy barriers to a first reaction on metals were 26% off, mostly too low, which misses (rev-vdW-DF2 was 26% off, mostly too low, and misses). The 14 free-energy barriers to a layer's decomposition on metals were 51% off, mostly too high, which misses, and is no better than guessing one value for all (rev-vdW-DF2 was 50% off, and misses). The worst was four times too high, in a perfect layer that left its fragments no free site, and 3 more layers gave no value. The 10 chances that a precursor reacts at a collision were 4.2 decades off, too high in 8, which misses, and is no better than guessing one value for all (rev-vdW-DF2 was 4.0 decades off, too high in 8, and misses). About half of those references are our estimates from the dose that saturates a face, whereas the calculation is for its best site. The 12 chances that H₂ or CH₄ reacts at a collision with a metal were 1.6 decades off, too high in 12, which passes (rev-vdW-DF2 was 1.0 decades off, too high in 10, and passes). The 43 full layers' densities were 27% off, which misses. On metals the outcome was right for 42 of 43 molecules that react on heating, and 18 of 27 that leave whole, which misses. Another 5 of its slowest cases hadn't ended. No rate was checked for a precursor of Mo, Ru or Hf, on a native oxide, or for any precursor on a layer. Our H-terminated Si(100) is taken to keep all its H, but a dimer's loss of H₂ costs only 2.2 eV on average in r²SCAN+rVV10. So a hot face has some bare dimers, whose reactions are left out, and can outweigh those that are given. The SiO₂ slab isn't in its lowest form. The values here count from the slab as it was prepared, unless they say otherwise.", "definitions": "Energies are electronic ones, in eV, with no zero-point term. A binding energy, a top and a reaction energy count from the surface and the molecule apart, and are negative where they lie lower. A reaction's top is its highest saddle, or what stands in for one, and its products may lie higher still. Its barrier is that top above the whole molecule's bound state, as it's given. No barrier was searched between that state and the gas or a path's start, so the desorption barrier is taken as the binding's size. A reaction's values are those of the site where its path was followed, and its product may lie lower at another. A table of the fastest reaction's rates takes each method's own fastest at each temperature. A star marks what is bound to the surface, and ·H a molecule or ligand that has taken up a hydrogen.", "rates": {"about": "Rates are by transition-state theory, from each named method's energies on r²SCAN+rVV10's structures, with a value for each temperature. The spread is the range of the methods' logarithms. rev-vdW-DF2 and optB88-vdW are close kin, so their agreement shows little. Gases are ideal, with their translation, rigid rotation, symmetry number and spin. Calculated vibrations are r²SCAN+rVV10's harmonic ones, of the whole molecule and of the surface's light atoms that it engages. A small imaginary one counts as real, and any under 50 cm⁻¹ is raised to that. Estimated vibrations come from a rule of ours, which turns a gas's rigid motions into soft vibrations and is fitted to calculated ones, so their prefactors are only typical ones. On 919 calculated states, most of them outside that fit, it misses the free energy's thermal part by 12% on average (about 13-fold in a rate at 280 °C), and by far more with bulky ligands, so it's shifted to match a like calculated state where there is one. Every site is taken to cover 0.2 nm², to match the calculated one, to ignore its neighbours and to trap each molecule that strikes it while it's empty. Desorption follows from that by detailed balance. “At once” marks a constant over kT/h, about 10¹³ s⁻¹, where this theory fails and no spread is given. A reaction's rate is how fast an unreacted site is converted for good, if that were its only reaction. A product can fall back until its by-product leaves, or until a further step uses it up, which is assumed to take a second. Only the time that a site spends unreacted is counted, so a rate can exceed that step's. A reaction with no barrier, whose product lies below the bound molecule, is taken straight from the gas, with no wait as that molecule, so its rate is an upper limit. The rate includes the wait for a molecule, so it can't exceed the collisions, and methods that all reach that limit may still differ on the barrier. Tunnelling, other conformers and a weakly bound molecule's free gliding are left out, so the spread isn't the whole error. These are single steps on an ideal face, and not rates of growth.", "celsius": [150, 250, 350], "pressures_Pa": {"precursor": 10}}, "surfaces": {"H-terminated Si": {"is": "Si(100)-(2×1), with one H on each dimer atom", "note": "This is the flat monohydride, whereas a wafer that was last cleaned in HF is rougher and richer in H.", "slab's_band_edges_from_the_vacuum_eV": {"r²SCAN+rVV10": {"highest_filled": -5.24, "lowest_empty": -3.56}, "HSE06-D3(BJ)": {"highest_filled": -5.49, "lowest_empty": -3.37}}}, "SiO₂": {"is": "amorphous SiO₂ with 4.1 OH per nm²", "note": "This is one patch of 1.5 nm² of one glass, whose sites differ from each other and from other patches'. It has strained small rings, and hollows about 5 Å deep.", "slab's_band_edges_from_the_vacuum_eV": {"r²SCAN+rVV10": {"highest_filled": -8.15, "lowest_empty": -1.93}, "HSE06-D3(BJ)": {"highest_filled": -9.09, "lowest_empty": -1.75}}}}, "precursor_on_the_clean_surfaces": {"H-terminated Si": {"cell": "1.18 nm², 80 atoms before the gas, 2×2 k-points and 510 eV", "whole_molecule": {"held_by": "no bond or hydrogen bond, going by distances", "shortest_distances_Å": {"its N to the face's H": 2.64}, "binding_energy_eV": {"r²SCAN+rVV10": -0.79, "rev-vdW-DF2": -0.76, "optB88-vdW": -1.07, "HSE06-D3(BJ)": -0.95, "ωB97M-V": -1.0, "spread": "0.31 eV (39%)"}, "vibrations": "calculated", "desorption": {"log10_prefactor_per_second_at_250_C": 19.6, "log10_rate_constant_per_second": {"r²SCAN+rVV10": [11.3, 12.9, "at once"], "rev-vdW-DF2": [11.7, "at once", "at once"], "optB88-vdW": [8.0, 10.2, 11.7], "HSE06-D3(BJ)": [9.3, 11.3, 12.7], "ωB97M-V": [8.8, 10.9, 12.3], "spread": [3.7, null, null]}}}, "fastest_reaction_by_r²SCAN+rVV10_at_250_C": {"equation": "Si–H* + Hf(NEtMe)₄ → Si–Hf(NEtMe)₃* + HNEtMe", "doubts": ["Some of these results are doubtful; see the notes after them."], "sort": "exchange of its NEtMe with the face's Si–H", "lengths_at_its_top_Å": {"Si–H, parting": 1.82, "H–N, forming": 1.33, "Hf–Si, forming": 4.51}, "barrier_eV": {"r²SCAN+rVV10": 0.56, "rev-vdW-DF2": 0.52, "optB88-vdW": 0.61, "HSE06-D3(BJ)": 0.54, "ωB97M-V": 0.85, "spread": "0.33 eV (59%)"}, "reaction_energy_with_the_by_product_in_the_gas_eV": {"r²SCAN+rVV10": -0.22, "rev-vdW-DF2": -0.23, "optB88-vdW": -0.35, "HSE06-D3(BJ)": -0.54, "ωB97M-V": -0.33, "spread": "0.32 eV (145%)"}, "desorption_barrier_of_the_by_product_eV": {"r²SCAN+rVV10": 0.29, "rev-vdW-DF2": 0.2, "optB88-vdW": 0.33, "HSE06-D3(BJ)": 0.26, "ωB97M-V": 0.41, "spread": "0.21 eV (72%)"}, "vibrations": "calculated", "log10_prefactor_per_second_at_250_C": 12.8, "notes_on_the_results": {"doubts": ["On its path the molecule comes near its periodic image, so the values include that contact."]}}, "log10_rate_of_the_fastest_reaction_per_site_per_second": {"r²SCAN+rVV10": [-2.3, -2.8, -3.1], "rev-vdW-DF2": [-3.3, -3.6, -3.8], "optB88-vdW": [-0.3, -1.1, -1.7], "HSE06-D3(BJ)": [1.0, 0.0, -0.7], "ωB97M-V": [-2.2, -2.4, -2.5], "spread": [4.3, 3.6, 3.1]}, "other_reactions": [{"equation": "Si–H* + Hf(NEtMe)₄ → Si–NEtMe* + HfH(NEtMe)₃", "doubts": ["Some of these results are doubtful; see the notes after them."], "r²SCAN+rVV10": {"reaction_energy_with_the_by_product_in_the_gas_eV": 0.4}, "notes_on_the_results": {"doubts": ["Its saddle is DFT's version of a proposed path's top, and wasn't joined to the reactants and the product, so a higher one may lie on the way.", "On its path the molecule comes near its periodic image, so the values include that contact."]}}, {"equation": "Hf(NEtMe)₄ → Hf(NEtMe)₃* + NEtMe*, opening one of the face's Si–Si bonds", "doubts": ["Some of these results are doubtful; see the notes after them."], "r²SCAN+rVV10": {"reaction_energy_eV": -0.19}, "notes_on_the_results": {"doubts": ["At 250 °C its product mostly falls back.", "On its path the molecule comes near its periodic image, so the values include that contact.", "Its reaction energy is that of a lower form of the product, to which no way was calculated."]}}]}, "SiO₂": {"cell": "1.45 nm², 101 atoms before the gas, 1×1 k-points and 540 eV", "whole_molecule": {"held_by": "1 bond between its N and the face's Si, 1 bond between its Hf and the face's O and 1 hydrogen bond between its N and the face's H", "shortest_distances_Å": {"its N to the face's Si": 1.88, "its Hf to the face's O": 2.26, "its N to the face's H": 1.71}, "its_most_stretched_bond": "Hf–N, by 10%", "bader_charge_of_the_bound_molecule_e": 0.15, "binding_energy_eV": {"r²SCAN+rVV10": -1.71, "rev-vdW-DF2": -1.52, "optB88-vdW": -1.96, "HSE06-D3(BJ)": -1.72, "ωB97M-V": -1.78, "spread": "0.44 eV (26%)"}, "vibrations": "calculated", "desorption": {"log10_prefactor_per_second_at_250_C": 22.7, "log10_rate_constant_per_second": {"r²SCAN+rVV10": [4.2, 7.7, 10.1], "rev-vdW-DF2": [6.4, 9.5, 11.6], "optB88-vdW": [1.2, 5.3, 8.1], "HSE06-D3(BJ)": [4.0, 7.6, 10.0], "ωB97M-V": [3.2, 7.0, 9.5], "spread": [5.2, 4.2, 3.5]}}}, "fastest_reaction_by_r²SCAN+rVV10_at_250_C": {"equation": "O–H* + Hf(NEtMe)₄ → O–Hf(NEtMe)₃* + HNEtMe, with further changes of bonds", "doubts": ["Some of these results are doubtful; see the notes after them."], "sort": "exchange of its NEtMe with the face's O–H", "reaction_energy_with_the_by_product_in_the_gas_eV": {"r²SCAN+rVV10": -2.05, "rev-vdW-DF2": -2.0, "optB88-vdW": -2.23, "HSE06-D3(BJ)": -2.17, "ωB97M-V": -2.01, "spread": "0.23 eV (11%)"}, "desorption_barrier_of_the_by_product_eV": {"r²SCAN+rVV10": 1.4, "rev-vdW-DF2": 1.27, "optB88-vdW": 1.49, "HSE06-D3(BJ)": 1.35, "ωB97M-V": 1.51, "spread": "0.24 eV (17%)"}, "vibrations": "calculated", "notes_on_the_results": {"doubts": ["No barrier was found on the path to its product, so its rate is an upper limit.", "Bonds other than its own changed too, and the energies include that."]}}, "log10_rate_of_the_fastest_reaction_per_site_per_second": {"r²SCAN+rVV10": [4.1, 4.1, 4.0], "rev-vdW-DF2": [4.1, 4.1, 4.0], "optB88-vdW": [4.1, 4.1, 4.0], "HSE06-D3(BJ)": [4.1, 4.1, 4.0], "ωB97M-V": [4.1, 4.1, 4.0], "spread": [0.0, 0.0, 0.0]}}}, "comparison": {"about": "These are calculated steps on ideal slabs, and no forecast of whether or where a film grows, even where the methods agree. A rule that we built on such steps called 22 of 50 published cases of selective deposition rightly (44%), where always saying “no selectivity” gets 25. What follows comes from the same states as the rates above. The precursor's uptake is how often an empty site gains it for at least a second. Where the bound molecule stays that long, every collision is assumed to count, less any that a calculated saddle before that state turns back. Otherwise it's the collisions times the chance of its likeliest reaction that leaves its central atom there. It has a range where a product can fall back or carry that atom off, or where the whole molecule, if it ignored its neighbours, would fill most sites but leaves within a second, as the further step that uses that state up takes a second or no time. Where r²SCAN+rVV10 has a by-product leave within that second, its calculated exit is the further step, and gives no range.", "log10_of_the_precursor's_uptake_on_H-terminated Si_over_that_on_SiO₂": {"r²SCAN+rVV10": [-6.4, -6.8, -7.1], "rev-vdW-DF2": [-7.4, -7.6, -7.8], "optB88-vdW": [-4.4, -5.2, -5.7], "HSE06-D3(BJ)": [-3.1, -4.0, -4.8], "ωB97M-V": [-6.3, -6.4, -6.5], "spread": [4.3, 3.6, 3.0]}, "at_250_C": "By r²SCAN+rVV10, on H-terminated Si the precursor is taken up by reacting (Si–H* + Hf(NEtMe)₄ → Si–Hf(NEtMe)₃* + HNEtMe), at about 10^-3 s⁻¹. On SiO₂ the precursor is taken up by reacting (O–H* + Hf(NEtMe)₄ → O–Hf(NEtMe)₃* + HNEtMe, with further changes of bonds), at about 10^4 s⁻¹. On SiO₂ DFT didn't search for a barrier on the way to that path's start, so the rate may be too high. Its calculated uptake is at least tenfold faster on SiO₂ by all 5 methods. It's over 1 s⁻¹ on both by HSE06-D3(BJ)."}, "run_times": {"about": "Measured hours of all the calculations that this pair draws on, most of which other records share. A card is a GPU.", "programs": ["dft", "dft", "PET-MAD-S 1.6.0", "dft-python", "simple-dftd3 1.7"], "r²SCAN+rVV10": {"core_hours": 443.69}, "rev-vdW-DF2": {"core_hours": 9.94}, "optB88-vdW": {"core_hours": 13.8}, "HSE06-D3(BJ)": {"core_hours": 65.47, "card_hours": 0.03}, "ωB97M-V": {"core_hours": 236.56, "card_hours": 0.06}, "searches, and other runs": {"core_hours": 303.55, "card_hours": 0.14}}}